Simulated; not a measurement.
{"formula": "SrGaTaO5", "space_group": "C2/c", "property": "point defect", "of": {"defect": "Ta on Ga's site"}, "method": {"name": "HSE06 supercell at one k-point, with the atoms held where r²SCAN left them after a search in PBEsol, and corrected for its size", "program": "VASP 6.6.1, with our DFT code for the band gap and the permittivities, and pydefect 0.10.1 for the correction"}, "notes": ["Charges from +2 to 0 were calculated, in a supercell of 80 atoms whose images lie 10.5 Å apart. There, at one mean-value k-point, away from Γ, VASP relaxed twelve defect structures with PBEsol, and then, with r²SCAN, the best at each charge that the defect held. A relaxation stops, often at its first step in the second functional, once it is predicted to gain under 4 meV more in the first or 8 meV in the second, and that gain is counted. One that runs out of steps may have up to 50 meV left. The size correction (after Kumagai and Oba) uses a static permittivity of 13 to 38 by axis.", "Each charge's spin was chosen at a k-point that splits degenerate levels, and in PBEsol unless another came close there, so a higher one may be the true one. Only the nearest neighbours are listed, so longer bonds may be left out.", "In such a compound of Ta, HSE06's gap may be too wide as well as too narrow, and the levels' depths err with it.", "The remaining notes are on the crystal's structure and ground state.", "In a wide-gap oxide of Ti, V, Nb, Ta, Mo or W, the gap in r²SCAN is typically 0 to 15% below the measured edge of absorption, by our tests."], "caution": "Some of these results are doubtful; see the notes after them.", "structure": {"cell": {"a": 6.912, "b": 9.239, "c": 7.482, "beta": 113.98}, "sites": [["Sr", "4e", 0, 0.3301, 0.25], ["Ga", "4e", 0, 0.6864, 0.25], ["Ta", "4a", 0, 0, 0], ["O", "4e", 0, 0.062, 0.25], ["O", "8f", 0.0961, 0.2008, 0.5999], ["O", "8f", 0.2003, 0.4402, 0.9129]], "relaxed_in": "r²SCAN", "starting_structure": "a calculated one from the Alexandria database"}, "values": {"host_band_gap_eV": 5.22, "stable_charges": null, "transition_levels": [{"charges": "+2/0", "above_valence_band_eV": null, "below_conduction_band_eV": null}]}, "ground_state": {"method": "r²SCAN", "program": "our DFT code", "energy_above_hull_meV_per_atom": 0, "magnetic_order": "none"}, "notes_on_the_results": {"notes": ["VASP then ran HSE06 on four of the defect's structures and on the perfect cell, with the atoms held. Those are the states that were stable in r²SCAN or might become so, with any other spin that lay lowest in PBEsol but that neither of the two could hold, and the hybrid hasn't tested any other charge. The valence-band top is the perfect cell's highest level, moved by r²SCAN's step from its k-point to the true top, and the gap of 5.2 eV is HSE06's by our DFT code. These values leave out spin–orbit coupling, which narrows the ground state's gap by 0.05 eV.", "As the Fermi level rises through the gap, the defect's charge seems to go from +2 to 0. (+2/0) isn't settled: at a charge of +1, the study in r²SCAN, with self-interaction taken out, traps its electron, and the hybrid binds it less than that study does, and by under 0.6 eV if at all, on a structure from that study. Whatever that state's energy, the charges +2 and 0 cross 4.60 eV above the valence-band top and 0.62 eV below the conduction-band bottom. The charge of 0 may not be stable at all, since the state at a charge of +1 may lie lower. No negative state was found to be stable in the gap.", "Counting from the valence-band top, the study from r²SCAN's energies, in the same gap, has (+2/+1) at 4.39 eV; (+1/0) unsettled at 4.70 eV. That study's energy at a charge of +1 isn't plain r²SCAN's, whose self-interaction tends to spread a carrier. The trapped electron's energy is taken from its orbital, as calculated in the same structure without that carrier.", "At a charge of +2, it has 4 O at 1.84 to 1.87 Å, where Ga had 4 O at 1.84 Å. At a charge of 0, it has 4 O at 1.88 to 1.93 Å, where Ga had 4 O at 1.84 Å.", "With self-interaction taken out, the study in r²SCAN traps an electron 0.83 eV from the conduction-band bottom, at a charge of +1. Methods can differ by half an eV or more on such a carrier, even on one structure.", "Where Ta has a partly filled d or f shell, its levels are less sure, since its structures and spins come from semilocal functionals, and a hybrid too can misplace such a shell. No run was made at a negative charge, since the search stops where PBEsol shows no level of the defect's own for more electrons, so such a state isn't ruled out.", "These further numbers aren't settled. A state at a charge of +1 isn't counted, since a carrier is bound less than in r²SCAN with its self-interaction taken out. If it is counted, then by HSE06's own states, at +2, +1 and 0, the metastable (+2/+1) lies 0.37 eV below the conduction-band bottom."], "on_the_method": {"known_error": "This sort of defect wasn't checked systematically, but donors' levels deeper than 0.1 eV were 0.3 eV from measured ones on average, and anion vacancies' 0.5 eV."}}, "run_times": {"this_property": ["Our DFT code, r²SCAN single point (16 atoms, 45 k-points): 3 s on 4 vCPUs (AMD EPYC 9R05).", "Our DFT code, HSE06 single point with band energies (16 atoms, 24 k-points, bands at 1 k-point): 41 s on 16 vCPUs (AMD EPYC).", "Our DFT code, r²SCAN single point with band energies (16 atoms, 100 k-points, bands at 4 k-points): 12 s on 4 vCPUs (Intel Xeon 6975P-C).", "Our DFT code, r²SCAN DFPT Γ-point phonons, permittivity and Born charges with their ground state (16 atoms, 45 k-points, further k-points of its own for the field's response): 27 s on 16 vCPUs (AMD EPYC).", "pydefect, finite-size charge corrections, 18 runs: 2 to 4 s each on 4 vCPUs, summing to 50 s.", "Its runs, timed or not, include those on the perfect crystal, and the semilocal search for the defect's structures."]}}